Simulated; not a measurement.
{"formula": "Li2U3V2O15", "space_group": "I4_1/amd", "property": "spin–orbit splittings at the band edges", "method": {"name": "r²SCAN with spin–orbit coupling", "program": "dft", "known_error": "In our tests on 11 semiconductors with no atom heavier than tellurium, r²SCAN's split-off energies were typically 5% under the measured ones (in Carrier and Wei, arXiv:cond-mat/0403409), while its gaps are usually too narrow, and its spin splittings have had only one test against measurement (Sakano et al., arXiv:1205.3005)."}, "notes": ["The bands, and so the gap, were made self-consistent with spin–orbit coupling, with no atom moved.", "The crystal has an inversion, which with time reversal keeps every level twofold, so no band's spins are split.", "Coordinates of k are in the reciprocal axes of the conventional cell.", "The remaining notes are on the crystal's structure and ground state.", "Where empty 5f levels set the gap, that in r²SCAN can be far narrower than a hybrid functional's, and we haven't tested it against measurement.", "With spin–orbit coupling a gap in r²SCAN is usually too narrow, so it needn't be nearer the real one than the gap without."], "caution": "The crystal's structure or ground state is in some doubt; see the notes after the results.", "values": {"r²SCAN_gap_without_the_coupling_eV": 2.71, "r²SCAN_gap_with_the_coupling_eV": 2.31, "valence_top_at": "near k = (0.5, 0.5, 0.33)", "conduction_bottom_at": "Γ", "valence_spin_splitting_meV": 0, "valence_spin_splitting_coefficient_α_eV_Å": 0, "conduction_spin_splitting_meV": 0, "conduction_spin_splitting_coefficient_α_eV_Å": 0}, "structure": {"origin_choice": 2, "cell": {"a": 7.36, "c": 24.672}, "sites": [["Li", "8e", 0, 0.25, 0.0307], ["U", "4a", 0, 0.75, 0.125], ["U", "8e", 0, 0.25, 0.2895], ["V", "8e", 0, 0.25, 0.1568], ["O", "4b", 0, 0.25, 0.375], ["O", "8e", 0, 0.25, 0.8017], ["O", "16h", 0, 0.0049, 0.2875], ["O", "16h", 0, 0.059, 0.1178], ["O", "16h", 0, 0.0737, 0.548]], "relaxed_in": "r²SCAN", "starting_structure": "a calculated one from the Materials Project"}, "ground_state": {"method": "r²SCAN", "program": "dft", "energy_above_hull_meV_per_atom": 0, "magnetic_order": "none"}, "notes_on_the_results": {"notes": ["Without the coupling, the conduction edge at Γ has three levels within 24 meV. With it, the second pair of levels there lies 65 meV higher than the first, and the third 83 meV higher. The closest fit to one threefold level has a split-off energy of 72 meV. That doesn't count as a value, since they may be unrelated f levels of U.", "Without the coupling, the valence edge isn't a threefold level that lies clear of the other bands, so it gets no split-off energy.", "The remaining notes are on the crystal's structure and ground state.", "The ground state's band edges weren't searched for again with spin–orbit coupling, so its gap with that may be too wide."]}, "run_times": {"this_property": ["r²SCAN+SOC single point with band energies (44 atoms, 3×3×3 k-mesh, with a search for the band edges over many further k-points): 43 s on 16 vCPUs (AMD EPYC)."]}}